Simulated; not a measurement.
{"pair": "Al–Mn", "atomic_numbers": [13, 25], "series": ["Short-range repulsion between Al and another atom", "Short-range repulsion between Mn and another atom"], "about": "The energy of two neutral atoms as they're pushed together, over that of the separate atoms in the same method. It sets how an ion scatters and slows in plasma etching, sputtering and implantation. Each value is that of the lowest electronic state found with the nuclei at rest. A real collision can be too fast to stay in that state, and can eject electrons, and in a solid the neighbours change the last few eV.", "method": "All-electron calculations in PySCF, spin-unrestricted, with scalar relativity (spin-free X2C), Gaussian nuclei, density fitting and no spin–orbit coupling. The basis is Dyall's uncontracted all-electron triple-zeta one, to which we added even-tempered diffuse functions, and d and f functions in its gaps. It has no counterpoise correction. Of the functionals, r²SCAN is the main one, and only ωB97M-V has a term for dispersion.", "search": "At each distance r²SCAN searched the spins and the numbers of filled σ, π, δ and φ orbitals, in the like double-zeta basis, with real orbitals and the symmetry C2v. It moved one electron at a time, tried the neighbouring distances' configurations and orbitals, and tried opposite spins on the two atoms. The other methods ranked up to twelve of its configurations within 2 eV of its lowest, in that basis. Its own lowest few and each of theirs were then run in the triple-zeta basis, where each method gives its lowest. They all start from r²SCAN's orbitals, so they can miss a state that it puts higher or lacks, as where Hartree–Fock would part the two spins further, or slide into another of the same symmetry. No solution's stability was tested, so one may be a saddle point, and too high. For each free atom, up to eight within 2 eV were run in every method. A d-block atom was also run from every high-spin filling of its s and d orbitals, and of their hybrids. Under about 100 eV, Hartree–Fock then made a like search of its own for the pair, and gives the lower of its two results. MP2 and CCSD(T) weren't run on that search's states.", "correlated_methods": "CCSD(T) is unrestricted MP2 in the triple-zeta basis, plus the difference between CCSD(T) and MP2 in the double-zeta one, without its highest empty orbitals. For the pair it's the lowest over the configurations that are lowest in r²SCAN, ωB97M-V or MP2. A run with an amplitude over 0.6 has broken down, and isn't counted, for the pair or for an atom. CCSD(T) also needs the same Hartree–Fock determinant in both bases. So under 100 eV it isn't given where a jump in the difference between their MP2 correlation energies suggests otherwise, as at about 0.2% of points. MP2 and CCSD(T) correlate the outer 36 of the 38 electrons, and are given only at distances where a gap still lies between those and the rest. In MP2 tests of four heavy pairs that freeze shallow shells, that raised the repulsion by up to 4% at 20 to 110 eV, and by up to 16% at a few eV.", "formulas": "ZBL, Kr–C and Molière aren't calculations of this pair. They're the general screened Coulomb formulas that simulators of sputtering and implantation use, with the last two on Firsov's screening length, as in SDTrimSP's manual (Mutzke et al., report IPP 2019-02).", "numerical_checks": "A sample of 89 pairs was searched again, about twice as widely. Atoms with open d shells are the hardest to search, and there is one such atom in 39 of those pairs, and two in 14. Of the sample's 1845 distances, the second search was over 0.05 eV lower at 5 (at worst by 0.08 eV, for Mg–La at 2.2 Å, or 4% of its energy of 2.11 eV), and the first at 4 (at worst by 0.12 eV, for Br–Zr at 2 Å, or 7.1% of its energy of -1.67 eV). At 24 test geometries of 12 pairs, a much finer grid, exact integrals on the same density, and dropping fewer nearly dependent functions each moved r²SCAN's repulsion by at most 0.004 eV, and at most 0.7%.", "lab_check": "This sort of pair hasn't been checked against measurements, which we have only for pairs of noble gases. Pairs of noble gases missed our check against 26 curves of 14 pairs, which were fitted to the scattering of fast beams between 1954 and 1974, and mostly come from one review (Leonas, Sov. Phys. Usp. 15, 266 (1973)). At the middles of those curves, from 0.4 to 78 eV, r²SCAN's closest approach is off by a mean 5.4% (the mark was 5%, the signed mean is +3.7% and the worst 13%), CCSD(T)'s by 5.4% and the ZBL formula's by 9.7%. In its changes between pairs, of a mean 0.61 Å, r²SCAN is off by 21% (the mark was a third), with the right sign in 219 of the 222 over 0.1 Å.", "doubts": ["Some of these results are doubtful; see the notes after them."], "free_atoms_in_r²SCAN": {"Al": {"spin": 1, "highest_filled_level_eV": -3.33}, "Mn": {"spin": 5, "highest_filled_level_eV": -4.55}}, "energies_eV": [{"distance_Å": 0.15, "r²SCAN": 11077.6, "LDA": 11062.9, "PBE0": 11076.1, "ωB97M-V": 11079.9, "Hartree–Fock": 11086.4, "MP2": 11078.1, "CCSD(T)": 11079.1, "ZBL": 10977.3, "Kr–C": 11172.6, "Molière": 10714.5}, {"distance_Å": 0.2, "r²SCAN": 6324.6, "LDA": 6311.6, "PBE0": 6322.8, "ωB97M-V": 6326.0, "Hartree–Fock": 6330.6, "MP2": 6323.5, "CCSD(T)": 6324.4, "ZBL": 6328.7, "Kr–C": 6506.8, "Molière": 6280.4}, {"distance_Å": 0.25, "r²SCAN": 4014.4, "LDA": 4002.2, "PBE0": 4012.4, "ωB97M-V": 4015.4, "Hartree–Fock": 4019.9, "MP2": 4013.3, "CCSD(T)": 4014.2, "ZBL": 3961.4, "Kr–C": 4131.7, "Molière": 4044.6}, {"distance_Å": 0.3, "r²SCAN": 2703.3, "LDA": 2692.7, "PBE0": 2702.0, "ωB97M-V": 2704.2, "Hartree–Fock": 2710.6, "MP2": 2703.3, "CCSD(T)": 2704.5, "ZBL": 2620.4, "Kr–C": 2774.4, "Molière": 2777.3}, {"distance_Å": 0.35, "r²SCAN": 1825.7, "LDA": 1817.0, "PBE0": 1824.6, "ωB97M-V": 1826.4, "Hartree–Fock": 1831.4, "MP2": 1824.9, "CCSD(T)": 1826.0, "ZBL": 1805.4, "Kr–C": 1937.7, "Molière": 1996.4}, {"distance_Å": 0.4, "r²SCAN": 1267.8, "LDA": 1260.4, "PBE0": 1267.0, "ωB97M-V": 1268.5, "Hartree–Fock": 1273.2, "MP2": 1266.8, "CCSD(T)": 1267.9, "ZBL": 1284.1, "Kr–C": 1393.8, "Molière": 1483.8}, {"distance_Å": 0.45, "r²SCAN": 908.5, "LDA": 901.7, "PBE0": 908.0, "ωB97M-V": 909.1, "Hartree–Fock": 914.5, "MP2": 907.8, "CCSD(T)": 909.0, "ZBL": 937.1, "Kr–C": 1026.3, "Molière": 1130.6}, {"distance_Å": 0.5, "r²SCAN": 670.2, "LDA": 663.6, "PBE0": 670.0, "ωB97M-V": 670.8, "Hartree–Fock": 677.5, "MP2": 669.9, "CCSD(T)": 671.2, "ZBL": 698.6, "Kr–C": 770.2, "Molière": 877.7}, {"distance_Å": 0.6, "r²SCAN": 392.2, "LDA": 386.0, "PBE0": 392.3, "ωB97M-V": 393.0, "Hartree–Fock": 402.0, "MP2": 391.1, "CCSD(T)": 393.7, "ZBL": 408.3, "Kr–C": 454.4, "Molière": 550.6}, {"distance_Å": 0.7, "r²SCAN": 247.2, "LDA": 241.8, "PBE0": 247.5, "ωB97M-V": 248.0, "Hartree–Fock": 256.2, "MP2": 245.5, "CCSD(T)": 248.6, "ZBL": 251.2, "Kr–C": 281.4, "Molière": 358.2}, {"distance_Å": 0.8, "r²SCAN": 158.4, "LDA": 153.7, "PBE0": 158.8, "ωB97M-V": 159.1, "Hartree–Fock": 165.8, "MP2": 157.9, "CCSD(T)": 159.6, "ZBL": 160.6, "Kr–C": 181.0, "Molière": 238.8}, {"distance_Å": 0.9, "r²SCAN": 98.6, "LDA": 95.1, "PBE0": 99.01, "ωB97M-V": 99.49, "Hartree–Fock": 105.1, "MP2": 98.17, "CCSD(T)": 100.0, "ZBL": 105.8, "Kr–C": 119.9, "Molière": 162.0}, {"distance_Å": 1.0, "r²SCAN": 60.7, "LDA": 57.97, "PBE0": 61.33, "ωB97M-V": 61.69, "Hartree–Fock": 66.99, "MP2": 60.69, "CCSD(T)": 62.12, "ZBL": 71.35, "Kr–C": 81.32, "Molière": 111.3}, {"distance_Å": 1.1, "r²SCAN": 38.26, "LDA": 35.86, "PBE0": 39.07, "ωB97M-V": 39.31, "Hartree–Fock": 44.39, "MP2": 38.51, "CCSD(T)": 39.73, "ZBL": 49.08, "Kr–C": 56.19, "Molière": 77.34}, {"distance_Å": 1.2, "r²SCAN": 24.59, "LDA": 22.75, "PBE0": 25.31, "ωB97M-V": 25.68, "Hartree–Fock": 30.0, "MP2": 24.42, "CCSD(T)": 26.03, "ZBL": 34.34, "Kr–C": 39.41, "Molière": 54.17}, {"distance_Å": 1.3, "r²SCAN": 15.77, "LDA": 14.34, "PBE0": 16.52, "ωB97M-V": 16.9, "Hartree–Fock": 20.9, "MP2": 15.96, "CCSD(T)": 17.3, "ZBL": 24.39, "Kr–C": 27.96, "Molière": 38.21}, {"distance_Å": 1.4, "r²SCAN": 10.17, "LDA": 8.887, "PBE0": 10.94, "ωB97M-V": 11.33, "Hartree–Fock": 14.98, "MP2": 10.53, "CCSD(T)": 11.74, "ZBL": 17.56, "Kr–C": 20.04, "Molière": 27.12}, {"distance_Å": 1.5, "r²SCAN": 6.473, "LDA": 5.289, "PBE0": 7.254, "ωB97M-V": 7.684, "Hartree–Fock": 10.95, "MP2": 8.634, "CCSD(T)": 8.066, "ZBL": 12.81, "Kr–C": 14.47, "Molière": 19.34}, {"distance_Å": 1.6, "r²SCAN": 3.966, "LDA": 2.852, "PBE0": 4.751, "ωB97M-V": 5.238, "Hartree–Fock": 8.079, "MP2": 6.268, "CCSD(T)": 5.559, "ZBL": 9.448, "Kr–C": 10.52, "Molière": 13.86}, {"distance_Å": 1.8, "r²SCAN": 1.059, "LDA": 0.092, "PBE0": 1.814, "ωB97M-V": 2.435, "Hartree–Fock": 4.427, "MP2": 3.322, "CCSD(T)": 2.615, "ZBL": 5.309, "Kr–C": 5.641, "Molière": 7.193}, {"distance_Å": 2.0, "r²SCAN": -0.256, "LDA": -1.043, "PBE0": 0.446, "ωB97M-V": 1.126, "Hartree–Fock": 2.443, "MP2": 1.829, "CCSD(T)": 1.254, "ZBL": 3.096, "Kr–C": 3.073, "Molière": 3.781}, {"distance_Å": 2.2, "r²SCAN": -0.722, "LDA": -1.403, "PBE0": -0.2, "ωB97M-V": 0.157, "Hartree–Fock": 1.202, "MP2": 0.748, "CCSD(T)": 0.339, "ZBL": 1.864, "Kr–C": 1.694, "Molière": 2.007}], "closest_approach": {"about": "The turning point of a head-on collision with that energy in the centre-of-mass frame, by interpolating each method's energies.", "values": [{"energy_eV": 1, "distance_Å": {"r²SCAN": 1.806, "LDA": 1.713, "PBE0": 1.902, "ωB97M-V": 2.02, "MP2": 2.142, "CCSD(T)": 2.044, "ZBL": 2.461, "Kr–C": 2.38, "Molière": 2.423}, "formulas'_errors_in_%_of_r²SCAN's_distance": {"ZBL": 36.2, "Kr–C": 31.7, "Molière": 34.2}, "of_the_methods_but_Hartree–Fock": {"spread_in_%_of_r²SCAN's_distance": 23.7, "against_ZBL": "all stop the atoms closer together"}}, {"energy_eV": 3, "distance_Å": {"r²SCAN": 1.651, "LDA": 1.593, "PBE0": 1.701, "ωB97M-V": 1.745, "Hartree–Fock": 1.933, "MP2": 1.835, "CCSD(T)": 1.763, "ZBL": 2.012, "Kr–C": 2.008, "Molière": 2.073}, "formulas'_errors_in_%_of_r²SCAN's_distance": {"ZBL": 21.9, "Kr–C": 21.6, "Molière": 25.6}, "of_the_methods_but_Hartree–Fock": {"spread_in_%_of_r²SCAN's_distance": 14.7, "against_ZBL": "all stop the atoms closer together"}}, {"energy_eV": 10, "distance_Å": {"r²SCAN": 1.404, "LDA": 1.376, "PBE0": 1.422, "ωB97M-V": 1.432, "Hartree–Fock": 1.53, "MP2": 1.422, "CCSD(T)": 1.443, "ZBL": 1.581, "Kr–C": 1.616, "Molière": 1.699}, "formulas'_errors_in_%_of_r²SCAN's_distance": {"ZBL": 12.6, "Kr–C": 15.1, "Molière": 21.0}, "of_the_methods_but_Hartree–Fock": {"spread_in_%_of_r²SCAN's_distance": 4.7, "against_ZBL": "all stop the atoms closer together"}}, {"energy_eV": 30, "distance_Å": {"r²SCAN": 1.155, "LDA": 1.139, "PBE0": 1.161, "ωB97M-V": 1.163, "Hartree–Fock": 1.2, "MP2": 1.154, "CCSD(T)": 1.166, "ZBL": 1.239, "Kr–C": 1.279, "Molière": 1.37}, "formulas'_errors_in_%_of_r²SCAN's_distance": {"ZBL": 7.3, "Kr–C": 10.8, "Molière": 18.7}, "of_the_methods_but_Hartree–Fock": {"spread_in_%_of_r²SCAN's_distance": 2.3, "against_ZBL": "all stop the atoms closer together"}}, {"energy_eV": 100, "distance_Å": {"r²SCAN": 0.897, "LDA": 0.89, "PBE0": 0.898, "ωB97M-V": 0.899, "Hartree–Fock": 0.911, "MP2": 0.896, "CCSD(T)": 0.9, "ZBL": 0.914, "Kr–C": 0.946, "Molière": 1.029}, "formulas'_errors_in_%_of_r²SCAN's_distance": {"ZBL": 1.9, "Kr–C": 5.5, "Molière": 14.7}, "of_the_methods_but_Hartree–Fock": {"spread_in_%_of_r²SCAN's_distance": 1.2, "against_ZBL": "all stop the atoms closer together"}}, {"energy_eV": 300, "distance_Å": {"r²SCAN": 0.657, "LDA": 0.653, "PBE0": 0.657, "ωB97M-V": 0.658, "Hartree–Fock": 0.664, "MP2": 0.656, "CCSD(T)": 0.658, "ZBL": 0.662, "Kr–C": 0.686, "Molière": 0.743}, "formulas'_errors_in_%_of_r²SCAN's_distance": {"ZBL": 0.8, "Kr–C": 4.4, "Molière": 13.1}, "of_the_methods_but_Hartree–Fock": {"spread_in_%_of_r²SCAN's_distance": 0.8, "against_ZBL": "all stop the atoms closer together"}}, {"energy_eV": 1000, "distance_Å": {"r²SCAN": 0.4351, "LDA": 0.4341, "PBE0": 0.435, "ωB97M-V": 0.4352, "Hartree–Fock": 0.436, "MP2": 0.435, "CCSD(T)": 0.4352, "ZBL": 0.4394, "Kr–C": 0.4544, "Molière": 0.4738}, "formulas'_errors_in_%_of_r²SCAN's_distance": {"ZBL": 1.0, "Kr–C": 4.4, "Molière": 8.9}, "of_the_methods_but_Hartree–Fock": {"spread_in_%_of_r²SCAN's_distance": 0.3, "against_ZBL": "all stop the atoms closer together"}}, {"energy_eV": 3000, "distance_Å": {"r²SCAN": 0.2866, "LDA": 0.2861, "PBE0": 0.2866, "ωB97M-V": 0.2867, "Hartree–Fock": 0.2869, "MP2": 0.2866, "CCSD(T)": 0.2867, "ZBL": 0.283, "Kr–C": 0.2897, "Molière": 0.2892}, "formulas'_errors_in_%_of_r²SCAN's_distance": {"ZBL": -1.3, "Kr–C": 1.1, "Molière": 0.9}, "of_the_methods_but_Hartree–Fock": {"spread_in_%_of_r²SCAN's_distance": 0.2, "against_ZBL": "all stop the atoms farther apart"}}]}, "momentum_transfer_cross_section": {"about": "The classical scattering integral of 1 − cos θ over the impact area, at that energy in the centre-of-mass frame, by our own quadrature. A calculated curve counts only where it's positive, so the pair's attraction is left out. The nuclear stopping is the energy that the moving atom loses to one at rest, integrated over the impact area, and so is that area times half its loss in a head-on collision. It's for the elements' mean masses, and leaves out electronic stopping.", "values": [{"energy_eV": 100, "area_Å²": {"r²SCAN": 2.97, "LDA": 2.92, "PBE0": 2.97, "ωB97M-V": 2.97, "CCSD(T)": 2.98, "ZBL": 3.18, "Kr–C": 3.42, "Molière": 4.01}, "formulas'_errors_in_%_of_r²SCAN's_area": {"ZBL": 7.3, "Kr–C": 15.2, "Molière": 35.2}, "nuclear_stopping": {"Al on Mn": {"energy_in_the_laboratory_eV": 149, "eV_Å²": {"r²SCAN": 196.0, "ZBL": 210.0}}, "Mn on Al": {"energy_in_the_laboratory_eV": 304, "eV_Å²": {"r²SCAN": 398.0, "ZBL": 427.0}}}}, {"energy_eV": 300, "area_Å²": {"r²SCAN": 1.73, "LDA": 1.7, "PBE0": 1.73, "ωB97M-V": 1.73, "CCSD(T)": 1.73, "ZBL": 1.74, "Kr–C": 1.87, "Molière": 2.21}, "formulas'_errors_in_%_of_r²SCAN's_area": {"ZBL": 0.6, "Kr–C": 8.1, "Molière": 28.1}, "nuclear_stopping": {"Al on Mn": {"energy_in_the_laboratory_eV": 447, "eV_Å²": {"r²SCAN": 341.0, "ZBL": 344.0}}, "Mn on Al": {"energy_in_the_laboratory_eV": 911, "eV_Å²": {"r²SCAN": 695.0, "ZBL": 700.0}}}}, {"energy_eV": 1000, "area_Å²": {"r²SCAN": 0.789, "LDA": 0.784, "PBE0": 0.789, "ωB97M-V": 0.789, "CCSD(T)": 0.79, "ZBL": 0.805, "Kr–C": 0.864, "Molière": 0.979}, "formulas'_errors_in_%_of_r²SCAN's_area": {"ZBL": 2.0, "Kr–C": 9.4, "Molière": 24.0}, "nuclear_stopping": {"Al on Mn": {"energy_in_the_laboratory_eV": 1491, "eV_Å²": {"r²SCAN": 520.0, "ZBL": 531.0}}, "Mn on Al": {"energy_in_the_laboratory_eV": 3036, "eV_Å²": {"r²SCAN": 1060.0, "ZBL": 1080.0}}}}, {"energy_eV": 3000, "area_Å²": {"r²SCAN": 0.359, "LDA": 0.358, "PBE0": 0.359, "ωB97M-V": 0.359, "CCSD(T)": 0.359, "ZBL": 0.356, "Kr–C": 0.378, "Molière": 0.394}, "formulas'_errors_in_%_of_r²SCAN's_area": {"ZBL": -0.8, "Kr–C": 5.3, "Molière": 9.8}, "nuclear_stopping": {"Al on Mn": {"energy_in_the_laboratory_eV": 4473, "eV_Å²": {"r²SCAN": 709.0, "ZBL": 704.0}}, "Mn on Al": {"energy_in_the_laboratory_eV": 9108, "eV_Å²": {"r²SCAN": 1440.0, "ZBL": 1430.0}}}}]}, "electronic_states": {"about": "In r²SCAN. The screening is the energy as a share of the bare nuclei's repulsion. The spin is the excess of electrons with one spin over those with the other, or 2S. Where S² is well over S(S + 1), the determinant mixes several spin states, and its spin needn't be the true ground state's. Other methods' spins are given where their lowest configuration's differs. A dipole is positive if the second atom's end is. The next configuration's energy is over the lowest's, and is given only where one that was run lies within 1 eV. It has to differ in its numbers of σ, π, δ or φ electrons, or of doubly filled orbitals.", "values": [{"distance_Å": 0.15, "screening": 0.355, "electrons": "18 σ, 16 π, 4 δ", "spin": 0, "S²": 0.0, "highest_filled_level_eV": -8.06, "dipole_D": -1.09, "starts_tried": 4}, {"distance_Å": 0.2, "screening": 0.27, "electrons": "18 σ, 16 π, 4 δ", "spin": 0, "S²": 0.0, "highest_filled_level_eV": -6.86, "dipole_D": -0.78, "starts_tried": 6}, {"distance_Å": 0.25, "screening": 0.214, "electrons": "18 σ, 16 π, 4 δ", "spin": 0, "S²": 0.0, "highest_filled_level_eV": -6.01, "dipole_D": -0.99, "starts_tried": 6}, {"distance_Å": 0.3, "screening": 0.173, "electrons": "18 σ, 16 π, 4 δ", "spin": 0, "S²": 0.0, "highest_filled_level_eV": -5.01, "dipole_D": 5.49, "spin_in_other_methods": {"Hartree–Fock": 2}, "next_configuration_eV": 0.36, "starts_tried": 7}, {"distance_Å": 0.35, "screening": 0.137, "electrons": "18 σ, 16 π, 4 δ", "spin": 0, "S²": 0.0, "highest_filled_level_eV": -5.31, "dipole_D": 5.56, "next_configuration_eV": 0.91, "starts_tried": 7}, {"distance_Å": 0.4, "screening": 0.108, "electrons": "18 σ, 16 π, 4 δ", "spin": 0, "S²": 0.0, "highest_filled_level_eV": -5.9, "dipole_D": 4.98, "starts_tried": 7}, {"distance_Å": 0.45, "screening": 0.0874, "electrons": "18 σ, 16 π, 4 δ", "spin": 0, "S²": 0.0, "highest_filled_level_eV": -6.43, "dipole_D": 4.15, "starts_tried": 7}, {"distance_Å": 0.5, "screening": 0.0716, "electrons": "18 σ, 16 π, 4 δ", "spin": 0, "S²": 0.0, "highest_filled_level_eV": -6.72, "dipole_D": 3.26, "starts_tried": 6}, {"distance_Å": 0.6, "screening": 0.0503, "electrons": "18 σ, 16 π, 4 δ", "spin": 0, "S²": 0.0, "highest_filled_level_eV": -6.53, "dipole_D": 1.91, "starts_tried": 6}, {"distance_Å": 0.7, "screening": 0.037, "electrons": "18 σ, 16 π, 4 δ", "spin": 0, "S²": 0.0, "highest_filled_level_eV": -5.51, "dipole_D": 0.5, "spin_in_other_methods": {"Hartree–Fock": 2}, "starts_tried": 12}, {"distance_Å": 0.8, "screening": 0.0271, "electrons": "18 σ, 16 π, 4 δ", "spin": 0, "S²": 0.51, "highest_filled_level_eV": -3.99, "dipole_D": -0.71, "spin_in_other_methods": {"Hartree–Fock": 2}, "next_configuration_eV": 0.34, "starts_tried": 19}, {"distance_Å": 0.9, "screening": 0.019, "electrons": "19 σ, 16 π, 3 δ", "spin": 2, "S²": 2.01, "highest_filled_level_eV": -3.46, "dipole_D": 1.91, "spin_in_other_methods": {"LDA": 0, "Hartree–Fock": 4, "MP2": 0}, "next_configuration_eV": 0.28, "starts_tried": 22}, {"distance_Å": 1.0, "screening": 0.013, "electrons": "19 σ, 16 π, 3 δ", "spin": 2, "S²": 2.01, "highest_filled_level_eV": -3.5, "dipole_D": 2.69, "spin_in_other_methods": {"Hartree–Fock": 4, "MP2": 0}, "next_configuration_eV": 0.81, "starts_tried": 23}, {"distance_Å": 1.1, "screening": 0.00899, "electrons": "19 σ, 16 π, 3 δ", "spin": 2, "S²": 2.02, "highest_filled_level_eV": -3.22, "dipole_D": 2.93, "spin_in_other_methods": {"Hartree–Fock": 4, "MP2": 0}, "next_configuration_eV": 0.65, "starts_tried": 23}, {"distance_Å": 1.2, "screening": 0.0063, "electrons": "20 σ, 16 π, 2 δ", "spin": 4, "S²": 6.07, "highest_filled_level_eV": -3.68, "dipole_D": -0.9, "spin_in_other_methods": {"LDA": 2, "MP2": 2}, "next_configuration_eV": 0.33, "starts_tried": 17}, {"distance_Å": 1.3, "screening": 0.00438, "electrons": "20 σ, 16 π, 2 δ", "spin": 4, "S²": 6.08, "highest_filled_level_eV": -3.86, "dipole_D": -0.32, "spin_in_other_methods": {"MP2": 2}, "next_configuration_eV": 0.83, "starts_tried": 15}, {"distance_Å": 1.4, "screening": 0.00304, "electrons": "20 σ, 16 π, 2 δ", "spin": 4, "S²": 6.11, "highest_filled_level_eV": -4.0, "dipole_D": 0.06, "spin_in_other_methods": {"MP2": 2}, "starts_tried": 16}, {"distance_Å": 1.5, "screening": 0.00207, "electrons": "20 σ, 16 π, 2 δ", "spin": 4, "S²": 6.16, "highest_filled_level_eV": -4.14, "dipole_D": 0.34, "starts_tried": 16}, {"distance_Å": 1.6, "screening": 0.00136, "electrons": "20 σ, 16 π, 2 δ", "spin": 4, "S²": 6.25, "highest_filled_level_eV": -4.28, "dipole_D": 0.54, "starts_tried": 16}, {"distance_Å": 1.8, "screening": 0.000407, "electrons": "20 σ, 16 π, 2 δ", "spin": 4, "S²": 6.53, "highest_filled_level_eV": -4.47, "dipole_D": 0.88, "starts_tried": 17}, {"distance_Å": 2.0, "screening": -0.000109, "electrons": "20 σ, 16 π, 2 δ", "spin": 4, "S²": 6.84, "highest_filled_level_eV": -4.11, "dipole_D": 1.19, "spin_in_other_methods": {"Hartree–Fock": 8}, "next_configuration_eV": 0.63, "starts_tried": 18}, {"distance_Å": 2.2, "screening": -0.000339, "electrons": "20 σ, 16 π, 2 δ", "spin": 4, "S²": 7.09, "highest_filled_level_eV": -3.87, "dipole_D": 1.5, "spin_in_other_methods": {"Hartree–Fock": 8}, "next_configuration_eV": 0.11, "starts_tried": 21}]}, "convergence_with_the_basis": [{"distance_Å": 0.3, "r²SCAN_eV": {"double_zeta": 2735.9, "triple_zeta": 2703.3, "quadruple_zeta": 2701.3}, "triple_over_quadruple_in_%": 0.1}, {"distance_Å": 0.7, "r²SCAN_eV": {"double_zeta": 250.7, "triple_zeta": 247.2, "quadruple_zeta": 246.9}, "triple_over_quadruple_in_%": 0.1}, {"distance_Å": 1.2, "r²SCAN_eV": {"double_zeta": 24.8, "triple_zeta": 24.59, "quadruple_zeta": 24.56}, "triple_over_quadruple_in_%": 0.1}, {"distance_Å": 1.6, "r²SCAN_eV": {"double_zeta": 4.058, "triple_zeta": 3.966, "quadruple_zeta": 3.95}, "triple_over_quadruple_in_%": 0.4}], "against_VASP": {"about": "How close VASP's PAW files can come. These are other runs than those above: r²SCAN without spin and with Fermi smearing of 0.3 eV, for the pair and its atoms, so that both codes treat spin and occupations alike. The values are free energies. VASP had its PBE-made files, a cubic box of 11 Å and the stated cutoff. Its error is against PySCF with all electrons, and includes those of its frozen cores, its overlapping spheres, its cutoff and its box, and that of PySCF's basis. The box's reached 3.5% in tests with Cs, at 3 eV. VASP's error is given as a percentage only where the all-electron repulsion is over 3 eV. A null is a run that didn't converge or finish, as VASP's may not where its spheres overlap far.", "values": [{"distance_Å": 0.7, "all_electrons_eV": 242.8, "VASP_eV": {"Al and Mn at 400 eV": 28.33, "Al and Mn_pv at 400 eV": 50.26, "Al_sv_GW and Mn_sv_GW at 900 eV": null}, "error_in_%": {"Al and Mn at 400 eV": -88.3, "Al and Mn_pv at 400 eV": -79.3}}, {"distance_Å": 0.8, "all_electrons_eV": 153.8, "VASP_eV": {"Al and Mn at 400 eV": 19.3, "Al and Mn_pv at 400 eV": 32.36, "Al_sv_GW and Mn_sv_GW at 900 eV": null}, "error_in_%": {"Al and Mn at 400 eV": -87.5, "Al and Mn_pv at 400 eV": -79.0}}, {"distance_Å": 0.9, "all_electrons_eV": 94.03, "VASP_eV": {"Al and Mn at 400 eV": 16.07, "Al and Mn_pv at 400 eV": 24.88, "Al_sv_GW and Mn_sv_GW at 900 eV": null}, "error_in_%": {"Al and Mn at 400 eV": -82.9, "Al and Mn_pv at 400 eV": -73.5}}, {"distance_Å": 1.0, "all_electrons_eV": 56.53, "VASP_eV": {"Al and Mn at 400 eV": 14.6, "Al and Mn_pv at 400 eV": 21.26, "Al_sv_GW and Mn_sv_GW at 900 eV": 29.78}, "error_in_%": {"Al and Mn at 400 eV": -74.2, "Al and Mn_pv at 400 eV": -62.4, "Al_sv_GW and Mn_sv_GW at 900 eV": -47.3}}, {"distance_Å": 1.1, "all_electrons_eV": 34.28, "VASP_eV": {"Al and Mn at 400 eV": 13.08, "Al and Mn_pv at 400 eV": 18.26, "Al_sv_GW and Mn_sv_GW at 900 eV": 26.34}, "error_in_%": {"Al and Mn at 400 eV": -61.8, "Al and Mn_pv at 400 eV": -46.7, "Al_sv_GW and Mn_sv_GW at 900 eV": -23.2}}, {"distance_Å": 1.2, "all_electrons_eV": 21.03, "VASP_eV": {"Al and Mn at 400 eV": 10.95, "Al and Mn_pv at 400 eV": 14.69, "Al_sv_GW and Mn_sv_GW at 900 eV": 19.84}, "error_in_%": {"Al and Mn at 400 eV": -47.9, "Al and Mn_pv at 400 eV": -30.1, "Al_sv_GW and Mn_sv_GW at 900 eV": -5.7}}, {"distance_Å": 1.3, "all_electrons_eV": 12.86, "VASP_eV": {"Al and Mn at 400 eV": 8.385, "Al and Mn_pv at 400 eV": 10.79, "Al_sv_GW and Mn_sv_GW at 900 eV": 12.95}, "error_in_%": {"Al and Mn at 400 eV": -34.8, "Al and Mn_pv at 400 eV": -16.1, "Al_sv_GW and Mn_sv_GW at 900 eV": 0.7}}, {"distance_Å": 1.4, "all_electrons_eV": 7.608, "VASP_eV": {"Al and Mn at 400 eV": 5.76, "Al and Mn_pv at 400 eV": 7.13, "Al_sv_GW and Mn_sv_GW at 900 eV": 7.779}, "error_in_%": {"Al and Mn at 400 eV": -24.3, "Al and Mn_pv at 400 eV": -6.3, "Al_sv_GW and Mn_sv_GW at 900 eV": 2.2}}, {"distance_Å": 1.5, "all_electrons_eV": 4.13, "VASP_eV": {"Al and Mn at 400 eV": 3.419, "Al and Mn_pv at 400 eV": 4.12, "Al_sv_GW and Mn_sv_GW at 900 eV": 4.229}, "error_in_%": {"Al and Mn at 400 eV": -17.2, "Al and Mn_pv at 400 eV": -0.2, "Al_sv_GW and Mn_sv_GW at 900 eV": 2.4}}, {"distance_Å": 1.6, "all_electrons_eV": 1.779, "VASP_eV": {"Al and Mn at 400 eV": 1.524, "Al and Mn_pv at 400 eV": 1.852, "Al_sv_GW and Mn_sv_GW at 900 eV": 1.827}}, {"distance_Å": 1.8, "all_electrons_eV": -0.874, "VASP_eV": {"Al and Mn at 400 eV": -0.895, "Al and Mn_pv at 400 eV": -0.826, "Al_sv_GW and Mn_sv_GW at 900 eV": -0.86}}, {"distance_Å": 2.0, "all_electrons_eV": -1.986, "VASP_eV": {"Al and Mn at 400 eV": -1.981, "Al and Mn_pv at 400 eV": -1.96, "Al_sv_GW and Mn_sv_GW at 900 eV": -1.978}}]}, "notes_on_the_results": {"doubts": ["At 0.8, 1.1 Å a coupled-cluster amplitude is over 0.25, so one determinant describes the pair poorly, and MP2 and CCSD(T) are less sure there."]}, "run_times": ["a free atom's levels in PySCF, in r²SCAN and then Hartree–Fock, to choose its frozen core, 2 runs (1 atoms): 2 to 7 s each on 16 vCPUs (AMD EPYC).", "all-electron runs of a free atom in PySCF: a search of its configurations in r²SCAN, and then LDA, PBE0, ωB97M-V, Hartree–Fock, MP2 and CCSD(T), 2 runs (1 atoms): 30 to 53 s each on 16 vCPUs (AMD EPYC).", "all-electron runs of the pair at each distance in PySCF: a search of its configurations in r²SCAN, and then LDA, PBE0, ωB97M-V, Hartree–Fock, MP2 and CCSD(T) (2 atoms): 4,650 s on 16 vCPUs (AMD EPYC).", "a search of the pair's configurations, in all-electron Hartree–Fock in PySCF (2 atoms): 527 s on 16 vCPUs (Intel Xeon).", "all-electron runs of a free atom in PySCF, from each high-spin filling of its s and d orbitals: r²SCAN, LDA, PBE0, ωB97M-V, Hartree–Fock, MP2 and CCSD(T) (1 atoms): 76 s on 16 vCPUs (AMD EPYC).", "all-electron r²SCAN single points without spin in PySCF, of the pair and its atoms (2 atoms): 170 s on 16 vCPUs (AMD EPYC)."]}